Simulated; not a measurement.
{"formula": "NaTl2PaSe4", "space_group": "P2/m", "property": "orbital make-up of the electronic states", "method": {"name": "r²SCAN+rVV10, with Löwdin's projections of the states", "program": "our DFT code", "known_error": "In our tests on 61 crystals, our DFT code and VASP agreed within 0.05 eV on a centre and 1 point on a share nine times in ten, but another choice of orbitals often changes a share by 10 to 60% of itself, and typically moves a centre by 0.1 eV, or by 0.3 for an early metal's d and 0.7 for a metal's p."}, "notes": ["Our DFT code projects the states on free atoms' orbitals, made orthogonal by Löwdin's method, and our own script averages over energy, so counts and shares are approximate.", "A shell's centre is the mean energy of the middle 80% of its filled states, over all its element's atoms, and its marks are the means around their 10% and 90% points. Its count includes its share of the bonds, so a formally empty shell has one too.", "Energies are from the valence-band top, and states are counted down to −12 eV, or −17 for Tl 6s, Tl 6p, Pa 6d and Se 4p. A shell may have gaps between its marks, so its centre is a mean and needn't be a level. Weight in a distant band can pull a mark far out, and the centre too.", "In reality the 5f states of Pa are much changed by spin–orbit coupling and by correlation, which are left out, so their figures are only a rough guide.", "The shares of the highest filled and the lowest empty state are means over any states that are degenerate with them. Those within 0.3 eV can differ, since a flatter band nearby can outweigh that state.", "The rest of the states lies in shells that aren't named, such as most elements' outer s, or in no orbital, as between the atoms. Most metals' empty p shells aren't projected on, so their neighbours' counts and shares take in part of that weight.", "The d shell of Pa is wide enough to take in part of the neighbours' states, so its weight in the filled states can be too high.", "These states are calculated without spin–orbit coupling, which would split Se 4p and Tl 6p.", "The remaining notes are on the crystal's structure and ground state.", "Few compounds of Pa have been made, so a missing competing phase is likelier than usual.", "Without spin–orbit coupling, a narrow gap in r²SCAN+rVV10 of a compound of Sb, Te, Hg or Tl can be too wide as well as too narrow.", "With spin–orbit coupling a gap in r²SCAN+rVV10 is usually too narrow, so it needn't be nearer the real one than the gap without."], "values": {"filled_shells": {"Tl 6s": {"electrons_per_atom": 1.9, "centre_eV": -4.54, "lower_mark_eV": -6.0, "upper_mark_eV": -0.9}, "Tl 6p": {"electrons_per_atom": 0.9, "centre_eV": null, "lower_mark_eV": null, "upper_mark_eV": -1.4}, "Pa 6d": {"electrons_per_atom": 2.8, "centre_eV": null, "lower_mark_eV": null, "upper_mark_eV": -1.4}, "Pa 5f": {"electrons_per_atom": 1.7, "centre_eV": -1.4, "lower_mark_eV": -2.7, "upper_mark_eV": -0.5}, "Se 4p": {"electrons_per_atom": 4.5, "centre_eV": -2.1, "lower_mark_eV": -3.9, "upper_mark_eV": -0.9}}, "shares_within_0.3_eV_of_the_valence_band_top_percent": {"Se 4p": 50, "Pa 5f": 22, "Tl 6s": 21, "Pa 6d": 4, "Tl 6p": 1, "the rest": 2}, "shares_within_0.3_eV_of_the_conduction_band_bottom_percent": {"Pa 5f": 91, "Tl 6p": 3, "Pa 6d": 3, "Se 4p": 1, "the rest": 1}, "shares_of_the_highest_filled_state_percent": {"Se 4p": 45, "Pa 5f": 32, "Tl 6s": 21, "the rest": 2}, "shares_of_the_lowest_empty_state_percent": {"Pa 5f": 90, "Tl 6p": 8, "Se 4p": 1, "the rest": 1}}, "structure": {"cell": {"a": 7.142, "b": 4.233, "c": 7.959, "beta": 107.1}, "sites": [["Na", "1a", 0, 0, 0], ["Tl", "1f", 0, 0.5, 0.5], ["Tl", "1g", 0.5, 0, 0.5], ["Pa", "1e", 0.5, 0.5, 0], ["Se", "2m", 0.2798, 0, 0.7954], ["Se", "2n", 0.2644, 0.5, 0.2086]], "relaxed_in": "r²SCAN+rVV10", "starting_structure": "a calculated one from the Alexandria database"}, "ground_state": {"method": "r²SCAN+rVV10", "program": "our DFT code", "energy_above_hull_meV_per_atom": 0, "magnetic_order": "none"}, "notes_on_the_results": {"notes": ["Part of Tl 6p lies far down, among the s bands, which pull its lower mark down to −12.2 eV, and can pull its centre too, which comes out at −4.13 eV, so neither is given as a value.", "Part of Pa 6d lies far down, among the s bands, which pull its lower mark down to −12.4 eV, and can pull its centre too, which comes out at −4.05 eV, so neither is given as a value."]}, "run_times": {"this_property": ["Our DFT code, r²SCAN+rVV10 single point with density of states (8 atoms, 140 k-points, 832-point k-mesh for the density of states): 35 s on 16 vCPUs (Intel Xeon)."]}}